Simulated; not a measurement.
{"material": "amorphous Al₈₀La₂₀ oxide", "nominal_atomic_percent": {"Al": 32.0, "La": 8.0, "O": 60.0}, "how_its_cells_were_made": "The learned potential PET-MAD-S 1.6 cooled 6 melts of about 100 atoms (starting temperature 3300 to 3700 K) at 72 to 81 K/ps, with its pressure corrected to DFT's, to 45% of their starting temperature, and then to 300 K in a few ps. VASP, in r²SCAN+rVV10 without spin, then relaxed each glass's atoms and volume at 0 K. Springs kept the hot anions from pairing. So fast a quench leaves more disorder than a real glass has, and the composition may really crystallise or unmix.", "cell": "Number 3 of 6. One cell's values scatter about the glass's.", "atoms_in_the_cell": {"Al": 32, "La": 8, "O": 60}, "structure": {"method": "A learned potential's quench, last relaxed in r²SCAN+rVV10 by our DFT code.", "cubic_cell_side_angstrom": 10.758, "positions_angstrom": {"Al": [[7.7, 2.11, 2.87], [5.57, 0.37, 1.97], [9.3, 6.91, 2.52], [3.2, 5.16, 6.16], [8.03, 9.79, 2.93], [3.46, 0.84, 10.06], [9.92, 4.14, 1.34], [0.92, 8.73, 4.13], [5.66, 7.88, 2.3], [7.49, 2.54, 0.18], [0.78, 6.87, 6.94], [10.46, 2.32, 9.9], [6.47, 7.05, 10.16], [5.9, 6.69, 7.08], [5.91, 4.88, 1.6], [0.97, 8.05, 1.47], [7.73, 4.54, 4.16], [4.36, 1.37, 4.22], [1.23, 2.65, 6.91], [3.23, 0.19, 7.02], [6.46, 4.23, 9.13], [5.69, 3.68, 6.21], [8.47, 0.28, 8.94], [0.58, 10.45, 10.43], [3.63, 3.82, 3.64], [3.35, 8.23, 6.11], [3.25, 9.32, 2.93], [8.88, 8.75, 0.19], [7.55, 7.41, 4.83], [5.72, 1.66, 8.22], [6.09, 10.02, 10.03], [3.45, 3.76, 8.73]], "La": [[9.7, 5.77, 9.15], [0.24, 4.99, 4.52], [0.09, 10.0, 6.89], [2.93, 7.76, 9.41], [6.63, 10.37, 5.99], [2.27, 4.55, 0.74], [0.34, 1.44, 3.21], [8.83, 2.84, 6.74]], "O": [[3.05, 2.6, 10.02], [8.77, 0.59, 2.93], [8.64, 6.14, 3.99], [6.46, 2.02, 6.66], [10.66, 5.37, 6.86], [0.21, 7.38, 2.97], [0.34, 2.86, 5.42], [3.19, 5.31, 9.49], [2.62, 4.98, 4.52], [5.43, 8.43, 9.86], [4.98, 8.16, 6.71], [6.16, 7.21, 3.81], [10.18, 10.45, 9.12], [4.08, 0.08, 2.91], [8.79, 3.11, 4.12], [6.74, 4.34, 0.15], [0.34, 7.86, 5.59], [7.46, 7.25, 6.53], [8.76, 2.9, 1.45], [4.22, 4.53, 2.11], [9.43, 5.8, 1.24], [8.66, 8.42, 1.94], [2.75, 8.62, 4.51], [8.1, 4.3, 8.46], [6.41, 9.55, 2.16], [2.29, 10.25, 10.07], [6.59, 0.04, 8.49], [0.33, 10.34, 4.57], [0.51, 3.93, 2.44], [7.21, 4.44, 5.79], [2.56, 3.82, 7.17], [8.72, 0.39, 7.1], [2.87, 2.25, 3.41], [4.88, 0.2, 0.21], [6.66, 1.64, 1.43], [4.65, 3.11, 4.9], [2.55, 6.7, 6.72], [1.57, 9.42, 2.42], [10.71, 3.98, 10.51], [6.2, 1.12, 3.78], [1.76, 6.88, 0.5], [6.03, 6.01, 8.79], [4.01, 8.15, 1.96], [7.85, 10.07, 10.45], [2.61, 9.32, 7.27], [8.2, 7.43, 10.02], [0.56, 7.58, 8.49], [1.75, 1.01, 6.87], [6.33, 2.42, 9.61], [6.74, 4.06, 2.88], [5.07, 3.56, 8.0], [0.08, 2.62, 8.21], [4.3, 0.3, 5.66], [4.91, 5.4, 6.3], [8.75, 1.85, 9.75], [6.11, 6.61, 1.11], [10.64, 8.95, 0.39], [8.05, 9.08, 4.54], [4.13, 0.85, 8.38], [0.44, 1.28, 0.4]]}}, "density": {"method": "The volume that VASP's r²SCAN+rVV10 gave after the learned potential's quench.", "known_error": "It was 4% from the measured density (root mean square) in 45 oxide glasses and dense films.", "g_per_cm3": 3.91}, "thermal_conductivity": {"method": "Calculated by the harmonic theory of Allen and Feldman, in r²SCAN+rVV10 without spin, by our plane-wave PAW DFT code. That relaxed the cell's atoms again at its volume, to 0.003 eV/Å, and found its force constants by perturbation theory, at 500 eV and Γ. They were interpolated to 4×4×4 wavevectors, with the long-ranged forces of the Born charges. A mode's diffusivity sums its couplings to the others by the heat flux, and we gave that sum's delta function a Gaussian's standard deviation of 1.4 meV, which is four spacings of the lower half of the modes. The modes have Bose–Einstein statistics, and the structure is frozen at every temperature. Anharmonicity, the long free paths of sound waves, any electrons' heat and a film's interfaces are left out.", "known_error": "It usually reads low, and it failed its check on films. For about 55 bulk oxide glasses at room temperature, it gave a median 0.8 of the measured value, and 0.65 to 1.1 for eight in ten. About a quarter of those were measured as diffusivities, which we multiplied by our own heat capacities. For 19 oxide and nitride films the median was 0.8 too, but that range was 0.5 to 1.6, and it predicted the changes between one laboratory's films no better than assuming none. In–Zn and In–Ga–Zn oxides read 0.45 to 0.75, and no oxide of Hf or Zr could be checked. Other temperatures are nearly unchecked, and the cold values can be much lower still, as Si₃N₄'s was at 100 K.", "at_300_k_w_per_m_k": 0.996, "along_x_y_and_z_at_300_k_w_per_m_k": [0.902, 1.08, 1.0], "by_temperature_w_per_m_k": {"100 K": 0.416, "150 K": 0.631, "200 K": 0.793, "250 K": 0.91, "300 K": 0.996, "400 K": 1.11, "500 K": 1.17, "600 K": 1.21}}, "dielectric_response": {"method": "Perturbation theory in r²SCAN+rVV10 by our DFT code, on a shifted 2×2×2 mesh, with the ions' part from the harmonic modes at Γ. One soft mode can dominate that part in a cell.", "known_error": "These weren't themselves checked against measurements. In 356 oxide cells both constants were a median 2% above those of a method in VASP, whose static constant erred by about 25% against measured oxides. That one was 1.6 to 1.8 times too high for five of nine films with much La or Zr, and only 0.4 to 0.6 of the four highest measured constants, those of Nb₂O₅, SrTa₂O₆, LaLuO₃ and a bismuth borate.", "electronic_dielectric_constant": 3.09, "static_dielectric_constant": 12.5, "mean_born_charges_e": {"Al": 2.69, "La": 3.95, "O": -1.96}}, "run_times": ["r²SCAN+rVV10 relaxation, perturbation theory with a field and Allen–Feldman sums in our DFT code (100 atoms): 399 s on 16 vCPUs (AMD EPYC)."]}